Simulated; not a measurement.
{"formula": "Sc2MgAu", "space_group": "P4/mmm", "property": "optical response and colour of a metal", "method": {"name": "r²SCAN", "program": "dft", "known_error": "In our tests on 21 metals, its reflectance near 633 nm missed the measured one by 4 percentage points in the median, but by 19 to 28 in copper, TiN and AuAl₂, and in an earlier test by 38 in VN."}, "notes": ["The spectrum is that of independent particles, without local fields or spin–orbit coupling. The free electrons' damping isn't calculated, but taken as 0.1 eV. The transitions between bands are smeared by 0.1 eV, and their lifetimes, which would smooth peaks and dips, are left out.", "A reflectance is a flat surface's at normal incidence, and the colour is that of its mirror reflection in daylight. They and ε are means over polarisations. The film is free-standing and has that mean ε, and the sunlight is AM1.5G. The sphere is far smaller than the wavelength, and a value for a range is a mean over photon energy.", "r²SCAN puts the filled d bands of Au too high, so any transitions from them begin too low, in a true metal by some tenths of an eV.", "The lowest plasmon is taken as the first energy at which ε₁ rises through zero with an ε₂ under 2, or under 5 if that zero is sharp. The strongest peak of energy loss can lie far higher. Over 8 eV ε₁ often grazes zero, so the plasmon can be many eV wide, and another zero could have counted. Its energy hasn't been tested against measurement."], "values": {"unscreened_plasma_energy_of_free_electrons_eV": 3.03, "least_unscreened_plasma_energy_over_polarisations_eV": 1.93, "polarisation_of_plasmon_and_onset": "along c", "lowest_plasmon_eV": 12.1, "interband_onset_eV": null, "reflectance_percent": {"450 nm": 43, "550 nm": 53, "633 nm": 53, "650 nm": 54}, "permittivity_at_633_nm": {"ε1": -3.0, "ε2": 15}, "interband_ε2": {"0.5 eV": 48, "0.75 eV": 41, "1 eV": 47, "1.25 eV": 28, "1.5 eV": 23, "2 eV": 15, "3 eV": 8.6, "5 eV": 8.0}, "plasmonic_quality_−ε1/ε2_at_633_nm": 0.2, "colour_CIELAB": {"L*": 77, "a*": -2, "b*": 8, "C*": 9}, "sunlight_absorbed_by_an_opaque_piece_percent": 43, "daylight_through_a_10_nm_film_percent": 33, "width_of_hyperbolic_range_eV": 0.08, "absorption_of_a_small_sphere_in_water_um2_per_um3": {"400 to 700 nm": 24, "700 to 1350 nm": 6.3}, "mean_interband_ε2_from_800_to_2500_nm": 38}, "structure": {"cell": {"a": 4.765, "c": 3.584}, "sites": [["Sc", "2e", 0, 0.5, 0.5], ["Mg", "1a", 0, 0, 0], ["Au", "1c", 0.5, 0.5, 0]], "relaxed_in": "r²SCAN", "starting_structure": "a calculated one from the Alexandria database"}, "ground_state": {"method": "r²SCAN", "program": "dft", "energy_above_hull_meV_per_atom": 66, "magnetic_order": "none"}, "notes_on_the_results": {"notes": ["The free electrons' plasma energy is 3.03 eV (1.9 across c and 4.5 along c). The plasmon is given for light polarised along c, where the crystal conducts best. That polarisation's ε₁ first rises through zero at 1.76 eV, but with an ε₂ of 11 that is too damped to count as a plasmon. The lowest zero that is sharp, or has little loss, is the plasmon at 12.10 eV.", "Up to 8 eV, the mean ε₂ of the transitions between bands has local peaks of 59 at 0.6 eV and 11 at 5.9 eV. For light polarised along c, the ε₂ of the transitions between bands is already over 1 at 0.3 eV, the lowest energy that is looked at, so no onset is given. A clear window, in which it stays under 1 just above the plasmon, is looked for only where the plasmon lies under 5 eV.", "At 633 nm, by axis, ε is −5.5 + 16i across c and 1.9 + 13i along c. Depending on the polarisation, it reflects 58% across c and 44% along c, a contrast of 14 points.", "Between 0.5 and 5 eV, a small sphere of it in water absorbs with its most prominent peak at 3.60 eV, where its cross-section for each volume is 47 μm² per μm³ and ε is 0.09 + 5.9i. The sphere's plasmon needs ε₁ near −3.5 and a small ε₂.", "From 0.31 eV to 0.39 eV the crystal is hyperbolic: ε₁ is negative for one polarisation and positive for another, and in both larger in size than ε₂. The loss matters least at 0.35 eV, where ε is 38 + 27i across c and −95 + 68i along c. Its lower end is set by the positive ε₁, and just beyond it ε is 27 + 28i across c. Its upper end is set by the negative ε₁, and just beyond it ε is −61 + 61i along c."]}, "run_times": {"this_property": ["r²SCAN single point with independent-particle optics (4 atoms, 700 k-points, 175-point k-mesh for the optics, 61 bands, k·p interpolation between the k-points): 40 s on 4 vCPUs (Intel Xeon)."]}}